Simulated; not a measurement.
{"formula": "La3Te5", "space_group": "P6_3/mcm", "property": "plasma frequency and Fermi velocity", "method": {"name": "r²SCAN+rVV10", "program": "The DFT code and BoltzTraP2 26.3.1", "known_error": "In our tests on 28 metals, its plasma frequencies missed the measured ones by 13% in the median and were mostly too high, most of all in the magnets Fe and FeSn, at 1.7 and 2.6 times the measured."}, "notes": ["BoltzTraP2 interpolated the bands from 112 irreducible k-points. The sums over the Fermi surface are at 300 K, without spin–orbit coupling. The plasma frequency is Drude's, unscreened. All electrons are taken to have one mean free path λ, which isn't calculated. Correlations that make electrons heavier are left out."], "caution": "Some of these results are doubtful; see the notes after them.", "structure": {"cell": {"a": 9.691, "c": 6.429}, "sites": [["La", "6g", 0.371, 0, 0.25], ["Te", "4d", "1/3", "2/3", 0], ["Te", "6g", 0.7264, 0, 0.25]], "relaxed_in": "r²SCAN+rVV10", "starting_structure": "a calculated one from the Alexandria database"}, "values": {"plasma_frequency_eV": 2.9, "rms_fermi_velocity_1e5_m_per_s": 13.5, "resistivity_times_mean_free_path_1e-16_ohm_m2": 78.6, "lowest_plasma_frequency_eV": 0.22, "highest_plasma_frequency_eV": 5.01, "resistivity_times_mean_free_path_along_best_axis_1e-16_ohm_m2": 26.3, "resistivity_times_mean_free_path_along_worst_axis_1e-16_ohm_m2": null}, "ground_state": {"method": "r²SCAN+rVV10", "program": "dft", "energy_above_hull_meV_per_atom": 38, "magnetic_order": "none"}, "notes_on_the_results": {"notes": ["The plasma frequency is 0.22 eV in the ab plane and 5.01 along c, with a root mean square of 2.90. On their own k-mesh, these sums have 0.058 states per eV and atom at the Fermi level.", "The resistivity times λ is 14000 × 10⁻¹⁶ Ω m² in the ab plane and 26.3 along c, with a harmonic mean of 78.6. A product of over 999 isn't given as a value, since it is only rough, and the k-mesh's noise can make it far too low.", "Its free electrons move almost only along one direction. Such a metal often opens a gap by a Peierls distortion, which needs a larger cell or less symmetry than the relaxation allows."]}, "run_times": {"this_property": ["r²SCAN+rVV10 single point with band energies, 5 runs (16 atoms, 96 k-points): from 16 s (bands at 48 k-points) to 66 s (bands at 320 k-points) on 16 vCPUs, summing to 3.3 min.", "BoltzTraP2, band interpolation and Boltzmann transport, 3 runs (16 atoms): from 2 s (2 bands, 20 irreducible k-points) to 3 s (3 bands, 112 irreducible k-points) on 4 vCPUs (AMD EPYC), summing to 8 s.", "Together these used 53 vCPU-minutes."]}}